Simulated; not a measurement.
{"formula": "Ga3AsSe3", "space_group": "Cm", "property": "dielectric response", "method": {"name": "r²SCAN perturbation theory for the field, and r²SCAN+rVV10 finite displacements for the vibrations, at 0 K", "program": "dft", "known_error": "In our tests against measurements, in r²SCAN, electronic permittivities of main-group and closed-shell compounds were typically 4% too high (65 crystals), and static ones under 20 were 4% off (85, mostly measured at room temperature)."}, "notes": ["In our tests on crystals that have gaps under 1.5 eV and no Pb or Bi, the electronic permittivity was up to 40% off.", "The indices and the reflectance, at normal incidence, hold well below the gap and above the vibrations, and the polarisability is by Clausius and Mossotti's relation. A single permittivity is a mean over directions, and the single index and the reflectance follow from the mean electronic permittivity. The principal indices are listed lowest first, and the birefringence is their spread.", "Tensors have x along a and y in the plane of a and b, and a Born tensor is that of the atom at its site's listed position, with a row for each direction of the field. An element's sites are numbered in the structure's order.", "The listed frequencies are harmonic, at Γ and transverse, with each degenerate set given once. Stability away from Γ wasn't calculated.", "The static permittivity is for a cell that keeps its shape, so it leaves out any part from a piezoelectric strain."], "caution": "Some of these results are doubtful; see the notes after them.", "values": {"static_permittivity": 11.2, "electronic_permittivity": 7.95, "ionic_permittivity": 3.25, "refractive_index": 2.82, "principal_refractive_indices": [2.79, 2.815, 2.851], "birefringence": 0.061, "reflectance_below_the_gap": 0.227, "electronic_polarisability_Å3_per_formula_unit": 28.1, "static_permittivity_tensor": [[10.4, 0, -0.1], [0, 13.0, 0], [-0.1, 0, 10.3]], "electronic_permittivity_tensor": [[7.85, 0, -0.07], [0, 8.13, 0], [-0.07, 0, 7.86]], "born_charges_e": [{"site": "Ga1", "mean": 2.4, "tensor": [[2.14, 0, 0.56], [0, 2.52, 0], [-0.49, 0, 2.54]]}, {"site": "Ga2", "mean": 2.52, "tensor": [[2.93, 0, -0.21], [0, 2.63, 0], [-0.07, 0, 2.0]]}, {"site": "Ga3", "mean": 2.45, "tensor": [[2.23, 0, -0.61], [0, 2.61, 0], [0.43, 0, 2.53]]}, {"site": "As", "mean": -1.79, "tensor": [[-1.59, 0, -0.04], [0, -2.03, 0], [0.06, 0, -1.76]]}, {"site": "Se1", "mean": -1.66, "tensor": [[-2.61, 0, 0.15], [0, -0.8, 0], [0.32, 0, -1.56]]}, {"site": "Se2", "mean": -1.89, "tensor": [[-2.18, 0, -0.32], [0, -2.43, 0], [-0.63, 0, -1.07]]}, {"site": "Se3", "mean": -2.03, "tensor": [[-0.91, 0, 0.46], [0, -2.5, 0], [0.38, 0, -2.68]]}], "infrared_active_frequencies_cm-1": [44, 61, 69, 78, 93, 114, 157, 190, 193, 199, 214, 215, 242, 256, 258, 266, 283, 296], "permittivity_that_each_adds": [0.49, 0.08, 0.04, 0.05, 0.0, 0.14, 0.13, 0.48, 0.02, 0.1, 0.27, 0.29, 0.33, 0.03, 0.25, 0.14, 0.31, 0.11], "other_optical_frequencies_cm-1": [], "highest_polar_longitudinal_frequency_cm-1": 307}, "structure": {"cell": {"a": 12.975, "b": 3.88, "c": 6.787, "beta": 99.2}, "sites": [["Ga", "2a", 0, 0, 0], ["Ga", "2a", 0.2313, 0, 0.7664], ["Ga", "2a", 0.4937, 0, 0.5056], ["As", "2a", 0.4231, 0, 0.8157], ["Se", "2a", 0.1821, 0, 0.0816], ["Se", "2a", 0.6821, 0, 0.5427], ["Se", "2a", 0.9213, 0, 0.3095]], "relaxed_in": "r²SCAN+rVV10", "starting_structure": "a calculated one, made by putting other elements into a structure from the Materials Project or the Crystallography Open Database and relaxing it with the learned potential PET-OMat"}, "ground_state": {"method": "r²SCAN+rVV10", "program": "dft", "energy_above_hull_meV_per_atom": 10, "magnetic_order": "none"}, "notes_on_the_results": {"notes": ["The least direct gap is only 0.85 eV in r²SCAN+rVV10, whose gaps are usually too narrow, so the electronic permittivity and the figures that grow with it may be too large. In our tests r²SCAN's ε∞ was 7% above measurement in GaAs, but 29% in Cu₂O, whose band edge has d states.", "Of the 3.25 that the ions add to the mean permittivity, 0.49 comes from the vibration at 44 cm⁻¹ (kinetic energy 74% Se, 16% Ga and 10% As), 0.48 from that at 190 cm⁻¹ (54% Se and 46% Ga) and 0.33 from that at 242 cm⁻¹ (53% Ga, 26% As and 21% Se). The polar vibrations' mean frequency, weighted by what each adds and taken over inverse squares, is 96 cm⁻¹.", "The lowest optical vibration's kinetic energy is 74% Se, 16% Ga and 10% As, and the highest one's 64% Ga and 28% Se.", "The remaining notes are on the crystal's structure and ground state.", "At its size, the gap in r²SCAN+rVV10 is typically 20 to 40% too narrow, by our tests, and can be under half the real one."]}, "run_times": {"this_property": ["r²SCAN+rVV10 finite-difference Γ-point phonons with their ground state (7 atoms, 128 k-points): 2.1 min on 16 vCPUs (Intel Xeon).", "r²SCAN DFPT permittivity and Born charges with their ground state (7 atoms, 128 k-points, 363-point k-mesh for the density and further k-points of its own for the field's response): 86 s on 16 vCPUs (AMD EPYC).", "Together these used 57 vCPU-minutes."]}}